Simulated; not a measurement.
{"formula": "TaIrSe4", "space_group": "Cm", "property": "band gap under pressure", "method": {"name": "r²SCAN+rVV10, from cells of slightly less and more volume with the shape and atoms relaxed, at 0 K", "program": "dft", "known_error": "In our tests of r²SCAN on nine mostly stiff crystals without moments, the gap's dE/d ln V was on average 1.0 eV from the measured one and its dE/dP 7 meV per GPa, though a soft crystal's error per GPa can be many times that."}, "notes": ["Its molecules, chains or layers are only weakly bound to one another, so the modulus, and any slope per GPa, is rough.", "The slopes leave out spin–orbit coupling, which can change them.", "The remaining notes are on the crystal's structure and ground state.", "With spin–orbit coupling a gap in r²SCAN+rVV10 is usually too narrow, so it needn't be nearer the real one than the gap without."], "caution": "The crystal's structure or ground state is in some doubt; see the notes after the results.", "structure": {"cell": {"a": 12.976, "b": 3.595, "c": 5.847, "beta": 104.41}, "sites": [["Ir", "2a", 0, 0, 0], ["Ta", "2a", 0.4908, 0, 0.598], ["Se", "2a", 0.1027, 0, 0.4283], ["Se", "2a", 0.394, 0, 0.1318], ["Se", "2a", 0.6336, 0, 0.9621], ["Se", "2a", 0.8543, 0, 0.6221]], "relaxed_in": "r²SCAN+rVV10", "starting_structure": "a calculated one from the Alexandria database"}, "values": {"gap_slope_with_pressure_meV_per_GPa": -58.8, "gap_slope_with_log_volume_eV": 2.03, "least_direct_gap_slope_with_log_volume_eV": 2.56, "hydrostatic_bulk_modulus_GPa": 34.6}, "ground_state": {"method": "r²SCAN+rVV10", "program": "dft", "energy_above_hull_meV_per_atom": 10, "band_gap_eV": 0.53, "band_gap_with_spin_orbit_eV": 0.42, "magnetic_order": "none"}, "notes_on_the_results": {"notes": ["With 2% less and more volume (steps of 0.02 in ln V), and the shape and atoms relaxed, the pressure changes by +0.77 and −0.62 GPa, which is a bulk modulus of 34.6 GPa. Each 1% of volume changes a by 0.54%, b by 0.10% and c by 0.13%, and the angles too.", "The r²SCAN+rVV10 gap changes by −45 meV when squeezed and by +37 meV when stretched, so dE/d ln V is 2.03 eV and dE/dP is −58.8 meV per GPa.", "The least direct gap changes by −52 meV when squeezed and by +50 meV when stretched, so its dE/d ln V is 2.56 eV and its dE/dP is −73.9 meV per GPa.", "The remaining notes are on the crystal's structure and ground state.", "The crystal lies 10 meV per atom above another structure of this formula, one built by analogy with a form of TaIrTe₄, in space group Pmn2_1.", "At its size, the gap in r²SCAN+rVV10 is typically 20 to 40% too narrow, by our tests, and can be under half the real one."]}, "run_times": {"this_property": ["r²SCAN+rVV10 relaxation in a fixed cell, 9 runs (6 atoms, 336 k-points): from 14 s (1 step) to 27 s (5 steps) on 16 vCPUs (AMD EPYC), summing to 3.0 min.", "r²SCAN+rVV10 single point with band energies, 3 runs (6 atoms, 200 k-points): from 16 s to 19 s (both of those: bands at 68 k-points) on 4 vCPUs (AMD EPYC), summing to 52 s.", "Together these used 52 vCPU-minutes."]}}